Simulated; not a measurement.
{"formula": "Ca2CuGa", "space_group": "P2_1/m", "property": "relaxed structure and formation energy", "method": {"name": "r²SCAN", "program": "dft", "known_error": "On alloys and other crystals with few anions or none in our tests, it missed measured formation enthalpies by 0.05 eV per atom and volumes by 1.5% on average. Its competing phases and elements may have used one too. Put on one zero, their energies agreed within 0.13 meV per atom in nine of ten, but about one magnetic run in fifty ended in another state."}, "notes": ["A learned potential took the relaxation's first steps, and DFT finished it. No distortion of lower symmetry was looked for, except any that an order of spins or orbitals brings, so the crystal may be unstable against one.", "The hull is built from a list of measured and predicted phases of these elements, in the same method. Most of those were relaxed by a learned potential and then loosely by DFT, which in a few left the potential's cell as it was.", "In our tests the cohesive energies of 22 transition metals missed by 0.4 eV per atom on average, and a compound carries its elements' errors in proportion.", "The states at the Fermi level are averaged over about 0.1 eV.", "A label such as Ca1 counts that element's sites, in the structure's order.", "The formation energy is relative to fcc Ca, fcc Cu and α-Ga.", "Our list of phases has no other structure of this formula, so none was compared."], "values": {"formation_energy_eV_per_atom": -0.307, "energy_above_hull_meV_per_atom": 31, "cohesive_energy_eV_per_atom": 3.03, "band_gap_eV": 0.0, "states_at_fermi_level_per_eV_per_atom": 0.5, "unenhanced_sommerfeld_coefficient_mJ_per_K2_per_mol_of_atoms": 1.17, "density_g_per_cm3": 3.52, "volume_Å3_per_atom": 25.18, "magnetic_order": "none", "dimensions_of_bonding": 3, "is_polar": false, "nearest_neighbours_Å": {"Cu–Ga": 2.43, "Ca–Cu": 3.03}, "neighbours": {"Ca1": "3 Cu (1 at 3.04 and 2 at 3.24 Å), 4 Ga (1 at 3.07, 1 at 3.15 and 2 at 3.23 Å) and 6 Ca (2 at 3.69, 2 at 3.83 and 2 at 3.84 Å)", "Ca2": "4 Cu (1 at 3.03, 1 at 3.20 and 2 at 3.24 Å), 3 Ga (1 at 3.08 and 2 at 3.22 Å) and 6 Ca (2 at 3.71, 2 at 3.80 and 2 at 3.83 Å)", "Cu": "2 Ga at 2.43 Å (123° apart) and 7 Ca at 3.03 to 3.24 Å", "Ga": "2 Cu at 2.43 Å (123° apart) and 7 Ca at 3.07 to 3.23 Å"}, "lowest_mixture_of_other_formulas": [{"formula": "Ca2Cu2Ga", "space_group": "Immm", "share_of_atoms": 0.625, "formation_energy_eV_per_atom": -0.297, "structure_is_from": "the Materials Project"}, {"formula": "Ca28Ga11", "space_group": "Imm2", "share_of_atoms": 0.271, "formation_energy_eV_per_atom": -0.362, "structure_is_from": "the Materials Project"}, {"formula": "Ca8Ga7", "space_group": "P2_13", "share_of_atoms": 0.104, "formation_energy_eV_per_atom": -0.519, "structure_is_by_analogy": true}], "energy_above_that_mixture_meV_per_atom": 31}, "structure": {"cell": {"a": 5.71, "b": 4.287, "c": 8.526, "beta": 105.2}, "sites": [["Ca", "2e", 0.2131, 0.25, 0.4278], ["Ca", "2e", 0.7167, 0.25, 0.9287], ["Cu", "2e", 0.1737, 0.25, 0.7766], ["Ga", "2e", 0.6618, 0.25, 0.2783]], "relaxed_in": "r²SCAN", "before_relaxation": {"source": "a calculated one from the Alexandria database", "space_group": "P2_1/m", "cell": {"a": 5.775, "b": 4.345, "c": 8.507, "beta": 106.35}, "sites": [["Ca", "2e", 0.2123, 0.25, 0.4279], ["Ca", "2e", 0.7172, 0.25, 0.9288], ["Cu", "2e", 0.1718, 0.25, 0.7776], ["Ga", "2e", 0.659, 0.25, 0.279]]}}, "notes_on_the_results": {"notes": ["The relaxed crystal is itself among the listed phases, one from Alexandria.", "No moments survive from a start with parallel spins."]}, "run_times": {"relaxation_and_ground_state": ["The learned potential PET-MAD, first guess at the structure, which DFT may not use (8 atoms): 10 s on 4 vCPUs (Intel Xeon).", "r²SCAN single point, 3 runs (8 atoms): from 16 s (168 k-points, light settings) to 29 s (50 k-points, spin-polarised) on 4 vCPUs (AMD EPYC), summing to 67 s.", "r²SCAN single point (8 atoms, 432 k-points): 15 s on 16 vCPUs (AMD EPYC).", "r²SCAN relaxation, 2 runs (8 atoms): 11 s (210 k-points, 5 steps) and 30 s (432 k-points, 8 steps) on 16 vCPUs (AMD EPYC).", "r²SCAN single point with band energies (8 atoms, 240 k-points, bands at 324 k-points): 17 s on 16 vCPUs (AMD EPYC).", "Together these used 25 vCPU-minutes."]}}